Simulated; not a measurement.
{"film": "amorphous Na₂Si₂O₅", "guest": "Ta", "charge": "0", "method": "Plane-wave PAW DFT in our DFT code, at Γ, in fixed periodic cells with one added atom of the guest. Many starts were proposed by a learned potential, and r²SCAN found every structure here, with a cutoff of 330 eV, coarse grids and a held total spin. Energies are single points at those structures, with a free spin and the program's search for lower electronic states, in r²SCAN, r²SCAN+rVV10 and PBEsol at 570 eV, and in HSE06 and DD-PBE0 at 510 eV. (The cutoffs are smooth, and the program's warnings quote their upper ends, 10% higher.) Another method may prefer another site, spin or path than r²SCAN's. DD-PBE0 is PBE0 with 1/ε∞ of exact exchange, here 0.44. A full shell with a wide gap was tested for a magnetic state only in r²SCAN. There is no spin–orbit coupling, and no thermal or zero-point term. A cell's highest filled and lowest empty Kohn–Sham levels are given where they lie at the guest, shifted for its images, which can put them outside the gap.", "cells": "The film is modelled by 6 periodic cells, with no surface, which were chosen from 8 for a low energy, a wide gap and few dangling bonds. First the learned potential PET-MAD-S 1.6 quenched them from the melt at a median rate of about 70 K/ps, with springs to keep hot anions from pairing. r²SCAN, in an earlier build of our DFT code, then aged each by keeping whichever of over 100 local disturbances lowered it, and r²SCAN+rVV10 relaxed it to zero stress. This record uses 2 of them.", "check_against_measurements": "This film and charge haven't been checked. In the method's main check, which it missed, singly charged ions' barriers in SiO₂ and As₂Se₃ were about a quarter too low. Six looser comparisons were from 56% too low to 31% too high, and four disputed or doubtful measurements were missed by factors of 2 to 9.", "known_errors": "Cells' barriers scatter by a median 21% of their mean. A missed chain leaves a barrier too high, and a missed site too low. Searched twice as hard from another seed, 11 barriers under 2.8 eV moved by a mean of 7% (37% at worst). Higher ones are usually too high: 11 moved by a mean of 12% (39% at worst), mostly downwards. The RPA, at r²SCAN's structures, differed from 113 full shells' barriers by a mean of 4%, and VASP's r²SCAN from 14 barriers by 1%. In cells four times as large, 9 barriers at charge +1 moved by a mean of 1.4%, and 3 other saddles weren't found again. Real films have rarer and deeper traps, and other defects, than a few small cells do.", "film_alone": {"atoms_in_a_cell": {"Na": 24, "O": 60, "Si": 24}, "density_g_per_cm3": 2.49, "r²SCAN_permittivity_at_Γ_as_a_median_of_three_cells": {"static": 5.92, "optical": 2.27}, "gap_at_Γ_eV": {"r²SCAN": 4.28, "r²SCAN+rVV10": 4.16, "PBEsol": 3.69, "HSE06": 5.36, "DD-PBE0": 8.0}}, "definitions": "A cell's barrier is the highest top on the lowest chain of hops found that takes the guest from its lowest site to a site at least 10 Å away, and counts from the lowest site. The search, in r²SCAN, pulled the guest from the low sites in many directions, ran elastic bands between some of them, converged the saddles that mattered, and relaxed to both sides of each. The other methods were run only at the first site and r²SCAN's one or two highest tops, so they can miss their own highest. It's that atom's own barrier, with no field and no other defect. The charge is the whole cell's, and the barrier has no correction for its images. The film's strain energy is that of its atoms as they stand, with the guest taken away, over the untouched film. Its lasting change compares the last site with the first, each emptied and relaxed. Two of the film's atoms count as bonded up to 0.33 Å over their covalent radii's sum, unless both are Si, Ge, B or P and they share two or more N, O or C neighbours. A bond is listed as broken or made only if their distance also changes by over 0.5 Å, and a metal's contacts with metals, Si or Ge aren't listed.", "this_charge's_mean_energy_over_the_stablest_at_mid-gap_eV": {"r²SCAN": 1.76, "HSE06": 2.77}, "mean_barrier_eV": {"r²SCAN": 3.96, "r²SCAN+rVV10": 3.96, "PBEsol": 3.67, "HSE06": 3.98, "DD-PBE0": 4.01}, "methods_spread_percent_of_r²SCAN's": 9, "methods_agree_on_the_cells'_order": true, "rates": {"about": "log₁₀ of the rate a second of such a move, from each method's mean barrier, with an assumed prefactor of 10¹³ a second, no field, and the film and the charge unchanged. An error of 0.2 eV is 1.5 powers of ten at 400 °C.", "100 °C": {"r²SCAN": -40.5, "r²SCAN+rVV10": -40.5, "PBEsol": -36.6, "HSE06": -40.8, "DD-PBE0": -41.2, "r²SCAN's_slowest_and_fastest_cells": [-41.0, -40.0]}, "400 °C": {"r²SCAN": -16.6, "r²SCAN+rVV10": -16.6, "PBEsol": -14.5, "HSE06": -16.8, "DD-PBE0": -17.0, "r²SCAN's_slowest_and_fastest_cells": [-16.9, -16.4]}}, "by_cell": {"cell 1": {"search": "1189 pulls (483 of them drawing together atoms of the film that had lost a bond) and 33 bands met 828 sites and 65 converged saddles, in 73,775 force calls, of which the last 8,566 gained little or nothing.", "barrier_eV": {"r²SCAN": 4.0, "r²SCAN+rVV10": 3.96, "PBEsol": 3.68, "HSE06": 3.99, "DD-PBE0": 4.17}, "r²SCAN": {"lowest_site": {"film's_bonds_changed": {"broken": {"Na–O": 20, "Si–O": 4}, "made": {"Na–O": 24, "Si–O": 2}}, "neighbours_Å": "O 2.03, O 2.07, O 2.09, O 2.10, Si 2.54, Si 2.77", "guest's_Bader_charge_e": 2.03, "cell's_moment_μB": 1.0, "guest's_Hirshfeld_moment_μB": 0.68, "highest_filled_level": {"over_the_film's_valence_edge_eV": 3.47, "share_on_the_guest": 0.56}, "film's_strain_energy_eV": 11.29, "atoms_within_3.6_Å_of_the_guest_xyz": "O -1.44 -1.43 -0.04; O 0.77 1.92 0.03; O -1.34 1.06 -1.21; O 0.41 -0.48 2.00; Si 0.80 -1.56 -1.84; Si 2.76 0.11 -0.29; Na 0.93 1.46 -2.42; O -2.45 0.67 1.61; O 1.55 -2.74 -0.87; Si -2.80 -1.52 -0.89; Si 0.67 3.01 1.19; Na 0.50 -2.95 1.52; Si -2.21 0.76 -2.55; O -0.93 2.85 1.77; Si -0.06 -0.31 3.55"}, "highest_top": {"distance_from_the_lowest_site_Å": 7.2, "film's_bonds_changed_since_then": {"broken": {"Na–O": 28, "Si–O": 4}, "made": {"Na–O": 32, "Si–O": 4}}, "neighbours_Å": "O 1.76, O 2.06, O 2.11, O 2.12, O 2.16", "guest's_Bader_charge_e": 2.43, "cell's_moment_μB": 1.0, "guest's_Hirshfeld_moment_μB": 0.73, "highest_filled_level": {"over_the_film's_valence_edge_eV": 2.94, "share_on_the_guest": 0.61}, "film's_strain_energy_eV": 17.9, "atoms_within_3.6_Å_of_the_guest_xyz": "O -0.88 -1.43 0.55; O 0.71 1.40 1.33; O 0.54 -0.51 -1.98; O -1.78 1.12 0.23; O 1.85 -1.10 0.04; Si 1.59 -1.69 -1.44; Si -2.15 1.79 -1.17; O -0.74 2.40 -1.80; Na 0.61 -1.94 2.37; Na -2.54 -0.51 1.85; Si 0.42 1.29 2.91; O 0.62 -2.92 -1.75; O -1.17 0.98 3.16"}, "hops": [{"top_eV": 3.35, "top_is": "the highest point of a pull or a band, as no saddle converged", "neighbours_at_the_top_Å": "O 2.06, O 2.16, O 2.17, Si 2.44, Si 2.61, O 2.63, O 2.70, O 2.86", "next_site_eV": 0.54, "neighbours_there_Å": "O 1.77, O 2.04, O 2.14, Si 2.57, Si 2.60", "guest_moves_Å": 1.8, "film's_largest_move_Å": 3.0, "lesser_sites_passed": 5}, {"top_eV": 2.86, "top_is": "the highest point of a pull or a band, as no saddle converged", "neighbours_at_the_top_Å": "O 1.81, O 1.92, O 2.14, Si 2.62, Si 2.63", "next_site_eV": 0.34, "neighbours_there_Å": "O 1.80, O 2.00, O 2.11, Si 2.56, Si 2.64", "guest_moves_Å": 1.8, "film's_largest_move_Å": 6.1, "lesser_sites_passed": 3}, {"top_eV": 2.96, "top_is": "the highest point of a pull or a band, as no saddle converged", "neighbours_at_the_top_Å": "O 1.77, O 1.91, O 2.00, O 2.42, Si 3.00", "next_site_eV": 1.11, "neighbours_there_Å": "O 1.82, O 1.89, O 2.07, O 2.15, O 2.24", "guest_moves_Å": 2.3, "film's_largest_move_Å": 2.7, "lesser_sites_passed": 3}, {"top_eV": 3.75, "neighbours_at_the_top_Å": "O 1.77, O 1.96, O 2.13, O 2.31, O 2.39, O 2.88", "next_site_eV": 1.98, "neighbours_there_Å": "O 1.76, O 2.05, O 2.07, O 2.08, O 2.21", "guest_moves_Å": 4.3, "film's_largest_move_Å": 4.5, "lesser_sites_passed": 10}, {"top_eV": 4.0, "neighbours_at_the_top_Å": "O 1.76, O 2.06, O 2.11, O 2.12, O 2.16", "next_site_eV": 1.89, "neighbours_there_Å": "O 1.80, O 2.05, O 2.09, O 2.26, O 2.28, O 2.31", "guest_moves_Å": 2.5, "film's_largest_move_Å": 4.3, "lesser_sites_passed": 12}, {"top_eV": 3.53, "neighbours_at_the_top_Å": "O 1.80, O 2.04, O 2.07, O 2.11, O 2.18", "next_site_eV": 3.49, "neighbours_there_Å": "O 1.80, O 2.02, O 2.02, O 2.16, O 2.20", "guest_moves_Å": 1.9, "film's_largest_move_Å": 3.4, "lesser_sites_passed": 4}], "film's_bonds_changed_at_the_end": {"broken": {"Na–O": 45, "Si–O": 4}, "made": {"Na–O": 45, "Si–O": 4}}, "lasting_change_in_the_film_eV": 6.97}}, "cell 2": {"search": "560 pulls (224 of them drawing together atoms of the film that had lost a bond) and 14 bands met 471 sites and 24 converged saddles, in 34,065 force calls, of which the last 3,082 gained little or nothing.", "barrier_eV": {"r²SCAN": 3.93, "r²SCAN+rVV10": 3.96, "PBEsol": 3.66, "HSE06": 3.97, "DD-PBE0": 3.86}, "r²SCAN": {"lowest_site": {"film's_bonds_changed": {"broken": {"Na–O": 28, "Si–O": 3}, "made": {"Na–O": 27, "Si–O": 2}}, "neighbours_Å": "O 1.78, O 1.92, O 1.96, O 2.36, Si 2.61", "guest's_Bader_charge_e": 2.36, "cell's_moment_μB": 1.0, "guest's_Hirshfeld_moment_μB": 0.52, "highest_filled_level": {"over_the_film's_valence_edge_eV": 3.11, "share_on_the_guest": 0.4}, "film's_strain_energy_eV": 14.91, "atoms_within_3.6_Å_of_the_guest_xyz": "O -0.24 0.46 1.70; O -0.22 -1.91 -0.09; O 1.79 0.39 -0.69; O -0.18 0.13 -2.35; Si -2.02 1.58 -0.48; O 2.44 -0.76 1.29; Na 1.13 2.29 -1.74; Si 3.29 -0.11 -0.03; Na -2.24 -0.21 2.45; Na 1.85 -0.87 -2.71; Si -0.77 -3.27 -0.83; Si -1.54 0.58 -3.07"}, "highest_top": {"distance_from_the_lowest_site_Å": 6.8, "film's_bonds_changed_since_then": {"broken": {"Na–O": 33, "Si–O": 3}, "made": {"Na–O": 38, "Si–O": 3, "Si–Si": 1}}, "neighbours_Å": "O 1.90, O 2.08, O 2.11, O 2.12, Si 2.46, Si 2.66", "guest's_Bader_charge_e": 1.85, "cell's_moment_μB": 1.0, "guest's_Hirshfeld_moment_μB": 0.36, "highest_filled_level": {"over_the_film's_valence_edge_eV": 2.54, "share_on_the_guest": 0.31}, "lowest_empty_level": {"over_the_film's_valence_edge_eV": 3.76, "share_on_the_guest": 0.28}, "film's_strain_energy_eV": 13.48, "atoms_within_3.6_Å_of_the_guest_xyz": "O 1.75 -0.61 -0.41; O -1.35 1.58 0.15; O -0.43 -1.98 0.58; O 0.01 0.17 2.11; Si 1.61 1.17 -1.44; Si -1.68 -1.79 -0.50; Si -0.51 -0.74 -2.50; Na 1.79 -1.53 1.72; Na 0.52 2.31 1.78; O 2.32 1.98 -0.17; O -2.03 -1.42 -2.16; Na -2.32 0.29 2.36; O -3.06 -1.34 0.32; Si -2.03 2.64 -0.87; O 0.85 2.37 -2.44"}, "hops": [{"top_eV": 2.69, "neighbours_at_the_top_Å": "O 1.79, O 1.93, O 2.03, Si 3.15", "next_site_eV": 0.65, "neighbours_there_Å": "O 1.82, O 1.85, O 2.02, O 2.54, Si 2.60", "guest_moves_Å": 2.2, "film's_largest_move_Å": 2.8, "lesser_sites_passed": 5}, {"top_eV": 3.18, "top_is": "the highest point of a pull or a band, as no saddle converged", "neighbours_at_the_top_Å": "O 1.83, O 1.96, O 2.37, O 2.46", "next_site_eV": 1.26, "neighbours_there_Å": "O 1.82, O 1.97, O 2.23, Si 2.43", "guest_moves_Å": 0.7, "film's_largest_move_Å": 1.5, "lesser_sites_passed": 1}, {"top_eV": 3.41, "neighbours_at_the_top_Å": "O 1.99, O 2.04, O 2.09, O 2.34, Si 2.56", "next_site_eV": 0.99, "neighbours_there_Å": "O 1.77, O 2.14, O 2.21, Si 2.54, Si 2.63", "guest_moves_Å": 4.3, "film's_largest_move_Å": 3.4, "lesser_sites_passed": 12}, {"top_eV": 3.14, "top_is": "the highest point of a pull or a band, as no saddle converged", "neighbours_at_the_top_Å": "O 1.77, O 2.10, O 2.16, Si 2.56, Si 2.66", "next_site_eV": 0.79, "neighbours_there_Å": "O 1.78, O 2.06, O 2.16, Si 2.54, Si 2.62", "guest_moves_Å": 0.3, "film's_largest_move_Å": 2.0, "lesser_sites_passed": 1}, {"top_eV": 3.93, "neighbours_at_the_top_Å": "O 1.90, O 2.08, O 2.11, O 2.12, Si 2.46, Si 2.66", "next_site_eV": 1.53, "neighbours_there_Å": "O 1.77, O 2.11, O 2.14, O 2.31, Si 2.50, Si 2.68", "guest_moves_Å": 2.5, "film's_largest_move_Å": 2.6, "lesser_sites_passed": 5}, {"top_eV": 3.39, "neighbours_at_the_top_Å": "O 1.79, O 2.10, O 2.15, O 2.24, O 2.47, Si 2.56", "next_site_eV": 3.31, "neighbours_there_Å": "O 1.79, O 2.14, O 2.15, O 2.32, O 2.50, Si 2.52", "guest_moves_Å": 3.5, "film's_largest_move_Å": 2.4, "lesser_sites_passed": 8}], "film's_bonds_changed_at_the_end": {"broken": {"Na–O": 43, "Si–O": 3}, "made": {"Na–O": 42, "Si–O": 3}}, "lasting_change_in_the_film_eV": 1.03}}}, "doubts": ["Some of these results are doubtful; see the notes after them."], "notes_on_the_results": {"doubts": ["In cell 1 the guest leaves the film damaged, so a lower way probably exists, which may be a collective one.", "In the single step over the highest top in cell 1, one of the film's atoms moves 1.5 Å, and the guest only 0.2 Å. That may be what frees the guest, or a lower chain may avoid it.", "In cell 2 the guest leaves the film damaged, so a lower way probably exists, which may be a collective one."]}, "run_times": ["further relaxations at one charge, in r²SCAN at the searches' cutoff, in our DFT code, 2 runs (109 atoms): 172 to 226 s each on one H100.", "a stretch of the search for hops, in r²SCAN at the searches' cutoff, in our DFT code, 10 runs (109 atoms): 583 to 4,227 s each on one H100.", "searches for saddles and their ends with a learned potential, and not DFT, 4 runs (109 atoms): 1,063 to 1,229 s each on one shared H100.", "bands that could complete a lower chain, in r²SCAN at the searches' cutoff, in our DFT code, 4 runs (109 atoms): 62 to 87 s each on one H100.", "single points in r²SCAN, with the search for lower states, in our DFT code, 8 runs (108 to 109 atoms): 82 to 835 s each on 8 vCPUs (AMD EPYC 9755).", "single points in r²SCAN, then r²SCAN+rVV10, then PBEsol, with the search for lower states, in our DFT code, 4 runs (109 atoms): 175 to 445 s each on 8 vCPUs (AMD EPYC 9755).", "single points in HSE06, then DD-PBE0, with the search for lower states, in our DFT code, 4 runs (109 atoms): 30 to 43 s each on one H100.", "relaxations of the film with the guest taken out, in r²SCAN at the searches' cutoff, in our DFT code, 2 runs (108 atoms): 993 to 1,108 s each on 4 vCPUs (AMD EPYC 9755)."]}